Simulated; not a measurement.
{"formula": "MgBeS2", "space_group": "I-42d", "property": "point defect", "of": {"defect": "Al on Be's site"}, "method": {"name": "HSE06 supercell at one k-point, with the atoms held where r²SCAN left them after a search in PBEsol, and corrected for its size", "program": "VASP 6.6.1, with our DFT code for the band gap and the permittivities, and pydefect 0.10.1 for the correction", "known_error": "Twenty donors' levels were 0.13 eV from measured ones on average, but the eight deeper than 0.1 eV were 0.3 off and the worst 1.2."}, "notes": ["Charges from +1 to −1 were calculated, in a supercell of 48 atoms whose images lie 9.9 Å apart. There, at one mean-value k-point, away from Γ, VASP relaxed eleven defect structures with PBEsol, and then, with r²SCAN, the best at each charge that the defect held. A relaxation stops, often at its first step in the second functional, once it is predicted to gain under 4 meV more in the first or 8 meV in the second, and that gain is counted. One that runs out of steps may have up to 50 meV left. The size correction (after Kumagai and Oba) uses a static permittivity of 7.1 to 7.4 by axis.", "Only the nearest neighbours are listed, so longer bonds may be left out.", "The remaining notes are on the crystal's structure and ground state.", "The gap in r²SCAN is typically 20 to 30% too narrow, by our tests."], "caution": "Some of these results are doubtful; see the notes after them.", "structure": {"cell": {"a": 5.361, "c": 10.105}, "sites": [["Mg", "4a", 0, 0, 0], ["Be", "4b", 0, 0, 0.5], ["S", "8d", 0.2986, 0.25, 0.125]], "relaxed_in": "r²SCAN", "starting_structure": "a calculated one from the Alexandria database"}, "values": {"host_band_gap_eV": 4.18, "stable_charges": [1, -1], "further_charges_may_be_stable": true, "transition_levels": [{"charges": "+1/-1", "above_valence_band_eV": 4.07, "below_conduction_band_eV": 0.11}]}, "ground_state": {"method": "r²SCAN", "program": "our DFT code", "energy_above_hull_meV_per_atom": 63, "magnetic_order": "none"}, "notes_on_the_results": {"notes": ["VASP then ran HSE06 on three of the defect's structures and on the perfect cell, with the atoms held. Those are the states that were stable in r²SCAN or might become so, and the hybrid hasn't tested any other charge. The valence-band top is the perfect cell's highest level, moved by r²SCAN's step from its k-point to the true top, and the gap of 4.2 eV is HSE06's by our DFT code.", "As the Fermi level rises through the gap, the defect's charge goes from +1 to −1. (+1/−1) lies 4.07 eV above the valence-band top and 0.11 eV below the conduction-band bottom. It takes more than one electron at once, but there the charge 0 lies 0.00 eV higher by a hydrogen-like estimate, so near that a negative U isn't shown.", "Counting from the valence-band top, the study from r²SCAN's energies, in the same gap, has (+1/0) shallow, about 0.11 eV from the conduction-band bottom by a hydrogen-like model.", "At a charge of +1, it has 4 S at 2.23 Å, where Be had 4 S at 2.13 Å. At a charge of −1, it has 3 S at 2.32 Å and 2 Mg at 2.76 Å, where Be had 4 S at 2.13 Å (of which 1 S is now 3.01 Å away), and lies 0.9 Å off the site.", "A charge of 0 came out stable in r²SCAN, and here its energy is only an estimate, so the level that skips it may be false.", "The level (+1/−1) lies so near the conduction-band bottom that the charge −1 may not be stable. HSE06 often makes so wide a gap too narrow, by a few tenths of an eV or, in the widest, by over 2 eV, so levels may lie further from one edge or both than is given, and one just inside the true gap may be missed."]}, "run_times": {"this_property": ["Our DFT code, r²SCAN single point (8 atoms, 75 k-points): 3 s on 4 vCPUs (Intel Xeon 6975P-C).", "Our DFT code, HSE06 single point (8 atoms, 32 k-points): 5 s on 16 vCPUs (AMD EPYC).", "Our DFT code, r²SCAN single point with band energies (8 atoms, 147 k-points, bands at 4 k-points): 3 s on 4 vCPUs (Intel Xeon 6975P-C).", "Our DFT code, r²SCAN DFPT Γ-point phonons, permittivity and Born charges with their ground state (8 atoms, 75 k-points, further k-points of its own for the field's response): 24 s on 4 vCPUs (AMD EPYC).", "pydefect, finite-size charge corrections, 13 runs: 2 to 3 s each on 4 vCPUs, summing to 29 s.", "Its runs, timed or not, include those on the perfect crystal, and the semilocal search for the defect's structures."]}}